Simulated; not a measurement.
{"formula": "KTmMgBr6", "space_group": "P-31c", "property": "refractive index and optical absorption", "method": {"name": "r²SCAN+rVV10 by independent particles, moved to HSE06's gap, without excitons, local fields, phonons or spin–orbit coupling", "program": "our DFT code", "known_error": "We have no test with 4f electrons held in the core, and in our tests on 54 other crystals with direct gaps over 1.2 eV, it missed the refractive index measured below the gap by 3% on average."}, "notes": ["The 4f electrons of Tm are held in the core, so every transition from or to them is missing, and the real crystal can absorb light below these onsets.", "The onsets rest on HSE06's gap, which is too narrow in such halides, and leave out excitons, which lower a real edge and so take back part of that error. In our tests on five, that gap lay from 1.5 eV under the measured edge of absorption to 0.3 above it.", "The remaining notes are on the crystal's structure and ground state.", "Tm is calculated as trivalent, with its 4f electrons held in the core, so their moment and levels are left out. Its PAW file is pslibrary's, regenerated with an added f projector that was set by agreement with VASP.", "Tm's empty 4f level may really lie below the conduction band, and narrow the gap.", "The gap in r²SCAN+rVV10 is usually too narrow, unless a real 4f level lies inside it."], "values": {"refractive_index_at_long_wavelengths": 1.76, "electronic_permittivity": 3.1, "refractive_index_at_589_nm": 1.79, "refractive_index_at_589_nm_by_polarisation": {"across c": 1.8, "along c": 1.78}, "birefringence_at_long_wavelengths": 0.017, "birefringence_at_589_nm": 0.02, "abbe_number": 34, "onset_of_direct_absorption_at_1_per_μm_eV": 5.82, "onset_above_band_gap_eV": 0.09, "onset_of_direct_absorption_at_10_per_μm_eV": 5.93, "direct_absorption_at_589_nm_per_μm": 0, "efficiency_of_an_ideal_solar_cell_0.5_μm_thick_by_direct_absorption_percent": 0.0}, "structure": {"cell": {"a": 7.004, "c": 13.906}, "sites": [["K", "2b", 0, 0, 0], ["Tm", "2c", "1/3", "2/3", 0.25], ["Mg", "2d", "2/3", "1/3", 0.25], ["Br", "12i", 0.008, 0.3732, 0.6377]], "relaxed_in": "r²SCAN+rVV10", "starting_structure": "a calculated one from the Alexandria database"}, "ground_state": {"method": "r²SCAN+rVV10", "program": "our DFT code", "energy_above_hull_meV_per_atom": 15, "magnetic_order_without_4f_moments": "none"}, "notes_on_the_results": {"notes": ["Every transition is moved up by 0.70 eV, which makes the least direct gap 5.76 eV, as in HSE06. The band gap in HSE06 is 5.73 eV, and without phonons nothing is absorbed between the two.", "The transition across r²SCAN+rVV10's least direct gap, at Γ, is forbidden or nearly so: its Kane energy 2|p|²/m is under 0.01 eV. The first transition at that point whose mean Kane energy is 1 eV or more lies 0.08 eV higher.", "The polarisations' onsets lie close together: their spread, from where one reaches 1 per μm to where all do, is 0.07 eV.", "Up to 13 eV, the mean ε₂, smoothed by 0.1 eV, has peaks of 4.0 at 6.4 eV and 5.2 at 9.5 eV."]}, "run_times": {"this_property": ["Our DFT code, HSE06 single point with band energies (18 atoms, 12 k-points, bands at 4 k-points): 3.6 min on 16 vCPUs (Intel Xeon).", "Our DFT code, r²SCAN+rVV10 single point with independent-particle optics (18 atoms, 32 k-points, 184 bands, k·p interpolation between the k-points): 85 s on 4 vCPUs (Intel Xeon).", "Our DFT code, r²SCAN+rVV10 single point with independent-particle optics (18 atoms, 32 k-points, 1 k-point for the optics, 65 empty bands): 42 s on 4 vCPUs (Intel Xeon).", "Together these used 66 vCPU-minutes."]}}